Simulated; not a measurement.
{"formula": "CaInF3", "space_group": "R3m", "property": "orbital make-up of the electronic states", "method": {"name": "r²SCAN, with Löwdin's projections of the states", "program": "our DFT code", "known_error": "In our tests on 61 crystals, our DFT code and VASP agreed within 0.05 eV on a centre and 1 point on a share nine times in ten, but another choice of orbitals often changes a share by 10 to 60% of itself, and typically moves a centre by 0.1 eV, or by 0.3 for an early metal's d and 0.7 for a metal's p."}, "notes": ["Our DFT code projects the states on free atoms' orbitals, made orthogonal by Löwdin's method, and our own script averages over energy, so counts and shares are approximate.", "A shell's centre is the mean energy of the middle 80% of its filled states, over all its element's atoms, and its marks are the means around their 10% and 90% points. Its count includes its share of the bonds, so a formally empty shell has one too.", "What a shell has below the lowest energy that is counted, as in the 2s bands of N, O and F, is left out, so its count can be short.", "Energies are from the valence-band top, and states are counted down to −12 eV, or −17 for In 5s. A shell may have gaps between its marks, so its centre is a mean and needn't be a level. Weight in a distant band can pull a mark far out, and the centre too.", "The shares of the highest filled and the lowest empty state are means over any states that are degenerate with them. Those within 0.3 eV can differ, since a flatter band nearby can outweigh that state.", "The rest of the states lies in shells that aren't named, such as most elements' outer s, or in no orbital, as between the atoms. Most metals' empty p shells aren't projected on, so their neighbours' counts and shares take in part of that weight.", "The empty d shell of Ca is projected on for the shares, and not for the counts.", "The d shell of Ca is wide enough to take in part of the neighbours' states, so its weight in the filled states can be too high.", "These states are calculated without spin–orbit coupling, which would split In 5p.", "The remaining notes are on the crystal's structure and ground state.", "The gap of a halide in r²SCAN is typically 25 to 35% too narrow, by our tests."], "structure": {"cell": {"a": 6.429, "c": 7.362}, "sites": [["Ca", "3a", 0, 0, 0], ["In", "3a", 0, 0, 0.4591], ["F", "9b", 0.188, 0.812, 0.8898]], "relaxed_in": "r²SCAN", "starting_structure": "a calculated one from the Alexandria database"}, "values": {"filled_shells": {"In 5s": {"electrons_per_atom": 1.7, "centre_eV": -1.49, "lower_mark_eV": -5.6, "upper_mark_eV": -0.1}, "In 5p": {"electrons_per_atom": 0.6, "centre_eV": -2.93, "lower_mark_eV": -4.9, "upper_mark_eV": -0.2}, "F 2p": {"electrons_per_atom": 5.7, "centre_eV": -4.03, "lower_mark_eV": -5.1, "upper_mark_eV": -3.4}}, "shares_within_0.3_eV_of_the_valence_band_top_percent": {"In 5s": 64, "F 2p": 21, "In 5p": 12, "Ca 3d": 2, "the rest": 1}, "shares_within_0.3_eV_of_the_conduction_band_bottom_percent": {"In 5p": 68, "Ca 3d": 7, "F 2p": 4, "In 5s": 2, "the rest": 19}, "shares_of_the_highest_filled_state_percent": {"In 5s": 64, "F 2p": 22, "In 5p": 11, "Ca 3d": 3, "the rest": 1}, "shares_of_the_lowest_empty_state_percent": {"In 5p": 67, "Ca 3d": 8, "F 2p": 3, "In 5s": 1, "the rest": 21}}, "ground_state": {"method": "r²SCAN", "program": "our DFT code", "energy_above_hull_meV_per_atom": 104, "magnetic_order": "none"}, "run_times": {"this_property": ["Our DFT code, r²SCAN single point with density of states, 2 runs (5 atoms, 6×6×6 k-mesh, 13×13×13 k-mesh for the density of states): 20 to 21 s each on 4 vCPUs (AMD EPYC).", "Of these, the runs added for the analysis of the shells (methods run: r²SCAN) used 84 vCPU-seconds.", "Of these, the runs added for the analysis of the band edges (methods run: r²SCAN) used 80 vCPU-seconds.", "A calculation may also rest on runs that weren't added for it."]}}